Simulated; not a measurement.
{"formula": "PuSn2F8", "space_group": "C2/m", "property": "effective masses", "method": {"name": "r²SCAN+rVV10 without spin–orbit coupling or phonons, as the bare bands' conductivity masses, averaged over each edge's carriers at 300 K", "program": "The DFT code and BoltzTraP2 26.3.1", "known_error": "We have no test on magnets or on bands as narrow as its electrons', whose masses depend strongly on the functional, and whose real carriers often hop as small polarons."}, "notes": ["The layers lie in the ab plane.", "A carrier's mass is the harmonic mean over directions.", "The distance to the next band is the least at one k-point, among the states within 0.1 eV of the edge.", "A density-of-states mass is that of one band with both spins which would hold as many carriers.", "The moments are held in their order, which a real crystal may have lost at 300 K. Another order, even of nearly the same energy, can halve or double a heavy mass.", "Values are capped at 50 mₑ. A heavier mass is only rough, and the interpolation's noise can make it far too light.", "In reality an actinide's 5f bands are much changed by spin–orbit coupling and by correlation, which are left out, so the figures for any edge that is made of them are only a rough guide.", "Coordinates of k are in the reciprocal axes of the conventional cell.", "The remaining notes are on the crystal's structure and ground state.", "A partly filled 5f shell has several states in r²SCAN, and a calculation can end in one that is up to 0.1 eV per atom above the lowest, with another gap and another ranking of the magnetic orders.", "r²SCAN puts the filled 5f levels of plutonium too high and the empty ones too low, so the real gap may be much wider than r²SCAN's, as it was by 1.5 to 2 eV in our tests of three dioxides.", "r²SCAN+rVV10 can choose the wrong magnetic order, or give one to a crystal that really has none."], "caution": "Some of these results are doubtful; see the notes after them.", "values": {"electron_mass_mₑ": "over 50", "electron_masses_by_direction_mₑ": {"at 4° from [10−1]": "over 50", "along b": "over 50", "at 3° from [101]": "over 50"}, "electron_mass_within_layers_mₑ": "over 50", "electron_density_of_states_mass_mₑ": 21, "effective_density_of_conduction_states_at_300_K_per_cm3": 2.4e+21, "conduction_bottom_at": "zone-boundary point k = (0.5, 0.5, 0)", "distance_to_the_next_conduction_band_of_its_spin_eV": 0.18, "distance_to_the_conduction_bottom_of_the_other_spin_eV": 0.97, "hole_mass_mₑ": 1.8, "hole_masses_by_direction_mₑ": {"at 10° from [10−1]": 1.1, "along b": 2.3, "at 9° from [101]": 3.1}, "hole_mass_within_layers_mₑ": 1.8, "hole_density_of_states_mass_mₑ": 1.3, "effective_density_of_valence_states_at_300_K_per_cm3": 3.6e+19, "valence_top_at": "Γ", "distance_to_the_next_valence_band_of_its_spin_eV": 0.61, "distance_to_the_valence_top_of_the_other_spin_eV": 0.1}, "structure": {"cell": {"a": 7.196, "b": 7.615, "c": 7.147, "beta": 115.5}, "sites": [["Pu", "2a", 0, 0, 0], ["Sn", "4i", 0.3303, 0, 0.7024], ["F", "4i", 0.027, 0, 0.6924], ["F", "4i", 0.3356, 0, 0.0195], ["F", "8j", 0.1826, 0.2192, 0.1998]], "relaxed_in": "r²SCAN+rVV10", "starting_structure": "a calculated one from the Alexandria database"}, "ground_state": {"method": "r²SCAN+rVV10", "program": "dft", "energy_above_hull_meV_per_atom": 81, "magnetic_order": "ferromagnetic", "kind_of_order_is_decided_in_this_method": false}, "notes_on_the_results": {"notes": ["Electrons, whose edge lies at the zone-boundary point k = (0.5, 0.5, 0): 75 mₑ at 4° from [10−1], 83 along b and 160 at 3° from [101], with a harmonic mean of 95. Within the layers the mass runs from 83 mₑ along b to 92 along a, with a harmonic mean of 87. Their density-of-states mass, that of one band with both spins which would hold as many carriers as all their valleys do, is 20.8 mₑ. At the edge's own wavevector, the next band of its spin lies 0.33 eV higher. Among the states within 0.1 eV of the edge, that vertical distance falls to about 0.18 eV. The other spin's edge lies about 0.97 eV higher.", "The gap of these bands, 0.95 eV, is well under HSE06's, 2.00, so their edges may be other states than the real ones, or have other shapes.", "The remaining notes are on the crystal's structure and ground state.", "The crystal's relaxation moved far from the starting structure.", "The ground state's moments on plutonium are the spins alone, without the orbital moments that spin–orbit coupling brings. The real moments on plutonium, and their order, may be quite different, or they may vanish.", "The magnetic order is undecided, since the lowest states are too close to rank with confidence.", "The gap depends on the order: in r²SCAN+rVV10 and on the same k-points, another state, with opposed spins and no net moment, has a gap that is 0.05 eV wider."]}, "run_times": {"this_property": ["r²SCAN+rVV10 single point with band energies, 5 runs (11 atoms, 294 k-points, spin-polarised): from 43 s (bands at 88 k-points) to 55 s (bands at 320 k-points) on 16 vCPUs (AMD EPYC), summing to 4.1 min.", "BoltzTraP2, band interpolation and Boltzmann transport (11 atoms, 5 bands, 593 irreducible k-points): 8 s on 4 vCPUs (AMD EPYC).", "Together these used 66 vCPU-minutes."]}}